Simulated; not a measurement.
{"formula": "Rb2Cd5As4", "space_group": "Cmcm", "property": "effective masses", "method": {"name": "r²SCAN+rVV10 without spin–orbit coupling or phonons, as the bare bands' conductivity masses, averaged over each edge's carriers at 300 K", "program": "The DFT code and BoltzTraP2 26.3.1"}, "notes": ["A carrier's mass is the harmonic mean over directions.", "The distance to the next band is the least at one k-point, among the states within 0.1 eV of the edge.", "A density-of-states mass gives the effective density of states at 300 K, and can lie under the conductivity mass where a band isn't parabolic."], "caution": "Some of these results are doubtful; see the notes after them.", "values": {"electron_mass_mₑ": 0.039, "electron_masses_by_direction_mₑ": {"along a": 0.033, "along b": 0.039, "along c": 0.048}, "electron_density_of_states_mass_mₑ": 0.033, "effective_density_of_conduction_states_at_300_K_per_cm3": 1.5e+17, "conduction_bottom_at": "Γ", "distance_to_the_next_conduction_band_eV": 1.26, "hole_mass_mₑ": 0.43, "hole_masses_by_direction_mₑ": {"along a": 0.19, "along b": 0.98, "along c": 1.5}, "hole_density_of_states_mass_mₑ": 1.0, "effective_density_of_valence_states_at_300_K_per_cm3": 2.7e+19, "valence_top_at": "Γ", "distance_to_the_next_valence_band_eV": 0.0}, "structure": {"cell": {"a": 12.423, "b": 7.576, "c": 12.486}, "sites": [["Rb", "8e", 0.2093, 0, 0], ["Cd", "4c", 0, 0.0064, 0.25], ["Cd", "8f", 0, 0.3495, 0.6059], ["Cd", "8g", 0.1469, 0.3809, 0.25], ["As", "8f", 0, 0.2736, 0.0992], ["As", "8g", 0.1568, 0.7519, 0.25]], "relaxed_in": "r²SCAN+rVV10", "starting_structure": "a measured one from the Crystallography Open Database"}, "ground_state": {"method": "r²SCAN+rVV10", "program": "dft", "energy_above_hull_meV_per_atom": 0, "magnetic_order": "none"}, "notes_on_the_results": {"notes": ["The gap of these bands, 0.19 eV, is well under HSE06's with spin–orbit coupling, 0.32, so a light band's mass is probably too light.", "The remaining notes are on the crystal's structure and ground state.", "In r²SCAN+rVV10, a gap as narrow as this crystal's is often half the real one, or less."], "on_the_method": {"known_error": "These bands' gap is far from HSE06's, which our tests don't cover, and a light band's mass can then be off by a factor of two or more."}}, "run_times": {"this_property": ["r²SCAN+rVV10 single point with band energies, 7 runs (22 atoms, 48 k-points): from 14 s (bands at 1 k-point) to 90 s (bands at 126 k-points) on 16 vCPUs (Intel Xeon), summing to 7.8 min.", "BoltzTraP2, band interpolation and Boltzmann transport (22 atoms, 5 bands, 620 irreducible k-points): 9 s on 4 vCPUs (AMD EPYC).", "Together these used 2.1 vCPU-hours."]}}